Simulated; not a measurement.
{"material": "amorphous Si₄₈Ba₂₉Nb₂₃ oxide", "nominal_atomic_percent": {"Ba": 10.27, "Nb": 8.14, "O": 64.6, "Si": 16.99}, "how_its_cells_were_made": "The learned potential PET-MAD-S 1.6 cooled 6 melts of about 99 atoms (starting temperature 3900 to 4500 K) at 86 to 99 K/ps, with its pressure corrected to DFT's, to 45% of their starting temperature, and then to 300 K in a few ps. VASP, in r²SCAN+rVV10 without spin, then relaxed each glass's atoms and volume at 0 K. Springs kept the hot anions from pairing. So fast a quench leaves more disorder than a real glass has, and the composition may really crystallise or unmix.", "cell": "Number 4 of 6. One cell's values scatter about the glass's.", "atoms_in_the_cell": {"Ba": 10, "Nb": 8, "O": 64, "Si": 17}, "structure": {"method": "A learned potential's quench, last relaxed in r²SCAN+rVV10 by our DFT code.", "cubic_cell_side_angstrom": 11.456, "positions_angstrom": {"Ba": [[5.21, 10.65, 8.47], [5.4, 4.91, 1.4], [1.95, 2.03, 3.64], [3.92, 6.87, 4.5], [9.97, 3.62, 10.31], [3.39, 3.3, 7.06], [9.31, 10.67, 6.48], [5.07, 0.61, 1.44], [10.45, 7.05, 7.9], [8.91, 10.69, 10.49]], "Nb": [[7.21, 5.52, 5.27], [9.4, 3.49, 6.16], [8.95, 1.63, 2.39], [6.5, 1.71, 5.19], [3.1, 2.64, 10.95], [0.79, 8.58, 5.44], [8.05, 6.86, 10.85], [6.15, 4.5, 9.42]], "O": [[4.98, 3.36, 10.36], [1.18, 2.3, 0.02], [2.13, 4.47, 5.16], [8.41, 1.84, 6.8], [7.26, 8.94, 7.76], [2.36, 3.88, 9.54], [6.32, 10.21, 10.88], [3.39, 10.7, 6.09], [1.34, 8.06, 7.02], [10.77, 9.97, 8.49], [7.49, 3.12, 8.95], [5.87, 1.83, 7.19], [3.42, 11.39, 3.44], [10.79, 2.65, 5.56], [3.89, 8.2, 10.86], [5.0, 2.42, 4.59], [8.16, 2.03, 4.12], [10.12, 1.32, 0.45], [0.39, 6.95, 1.74], [2.77, 6.45, 9.19], [7.71, 4.98, 10.86], [7.74, 9.48, 4.2], [7.58, 1.49, 1.27], [3.59, 1.0, 10.48], [0.23, 5.57, 9.66], [5.09, 5.94, 10.42], [2.09, 5.51, 0.1], [2.54, 8.98, 4.31], [7.52, 0.44, 8.8], [6.34, 0.25, 3.65], [6.35, 6.84, 6.38], [1.08, 6.81, 4.55], [0.9, 11.27, 0.92], [6.64, 7.66, 0.35], [9.77, 8.53, 2.72], [7.65, 9.68, 1.58], [6.63, 11.18, 5.97], [5.35, 4.75, 7.86], [11.13, 4.69, 3.77], [0.06, 0.49, 9.96], [9.39, 6.83, 0.79], [5.07, 9.49, 4.53], [11.36, 4.47, 1.18], [2.02, 1.47, 6.14], [10.96, 2.25, 2.73], [1.96, 5.11, 2.7], [7.23, 6.43, 8.87], [11.06, 9.03, 0.54], [1.79, 11.12, 8.1], [9.89, 4.21, 7.73], [9.05, 5.43, 5.37], [2.28, 9.06, 1.22], [0.75, 10.6, 5.69], [7.07, 3.75, 5.74], [6.36, 5.76, 3.69], [1.39, 9.73, 10.25], [9.35, 11.18, 2.9], [9.04, 8.02, 9.92], [4.98, 7.78, 8.49], [3.66, 2.84, 1.24], [4.95, 9.34, 1.49], [9.04, 3.69, 2.14], [3.91, 6.99, 1.9], [10.44, 8.47, 5.64]], "Si": [[1.09, 9.74, 0.38], [1.16, 5.26, 4.18], [4.17, 7.07, 9.73], [6.53, 7.55, 7.88], [10.5, 7.8, 1.45], [3.71, 8.3, 1.04], [1.78, 5.37, 9.92], [1.93, 11.39, 6.5], [6.36, 9.24, 0.66], [1.12, 5.55, 1.39], [8.67, 9.72, 2.86], [6.43, 10.39, 4.57], [0.21, 1.02, 0.06], [7.3, 1.8, 8.02], [3.55, 10.23, 4.5], [10.61, 3.81, 2.5], [0.62, 10.63, 9.11]]}}, "density": {"method": "The volume that VASP's r²SCAN+rVV10 gave after the learned potential's quench.", "known_error": "It was 4% from the measured density (root mean square) in 45 oxide glasses and dense films.", "g_per_cm3": 4.0}, "thermal_conductivity": {"method": "Calculated by the harmonic theory of Allen and Feldman, in r²SCAN+rVV10 without spin, by our plane-wave PAW DFT code. That relaxed the cell's atoms again at its volume, to 0.003 eV/Å, and found its force constants by perturbation theory, at 500 eV and Γ. They were interpolated to 4×4×4 wavevectors, with the long-ranged forces of the Born charges. A mode's diffusivity sums its couplings to the others by the heat flux, and we gave that sum's delta function a Gaussian's standard deviation of 1.2 meV, which is four spacings of the lower half of the modes. The modes have Bose–Einstein statistics, and the structure is frozen at every temperature. Anharmonicity, the long free paths of sound waves, any electrons' heat and a film's interfaces are left out.", "known_error": "It usually reads low, and it failed its check on films. For about 55 bulk oxide glasses at room temperature, it gave a median 0.8 of the measured value, and 0.65 to 1.1 for eight in ten. About a quarter of those were measured as diffusivities, which we multiplied by our own heat capacities. For 19 oxide and nitride films the median was 0.8 too, but that range was 0.5 to 1.6, and it predicted the changes between one laboratory's films no better than assuming none. In–Zn and In–Ga–Zn oxides read 0.45 to 0.75, and no oxide of Hf or Zr could be checked. Other temperatures are nearly unchecked, and the cold values can be much lower still, as Si₃N₄'s was at 100 K.", "cautions": ["Some of these results are doubtful; see the notes after them."], "at_300_k_w_per_m_k": 0.53, "along_x_y_and_z_at_300_k_w_per_m_k": [0.562, 0.551, 0.479], "by_temperature_w_per_m_k": {"100 K": 0.314, "150 K": 0.399, "200 K": 0.457, "250 K": 0.499, "300 K": 0.53, "400 K": 0.574, "500 K": 0.602, "600 K": 0.62}, "notes_on_the_results": {"cautions": ["In this cell, some interpolated modes away from Γ are imaginary, and are left out."]}}, "dielectric_response": {"method": "Perturbation theory in r²SCAN+rVV10 by our DFT code, on a shifted 2×2×2 mesh, with the ions' part from the harmonic modes at Γ. One soft mode can dominate that part in a cell.", "known_error": "These weren't themselves checked against measurements. In 356 oxide cells both constants were a median 2% above those of a method in VASP, whose static constant erred by about 25% against measured oxides. That one was 1.6 to 1.8 times too high for five of nine films with much La or Zr, and only 0.4 to 0.6 of the four highest measured constants, those of Nb₂O₅, SrTa₂O₆, LaLuO₃ and a bismuth borate.", "electronic_dielectric_constant": 2.99, "static_dielectric_constant": 12.2, "mean_born_charges_e": {"Ba": 2.74, "Nb": 4.52, "O": -1.86, "Si": 3.27}}, "run_times": ["r²SCAN+rVV10 relaxation, perturbation theory with a field and Allen–Feldman sums in our DFT code (99 atoms): 558 s on 16 vCPUs (AMD EPYC)."]}